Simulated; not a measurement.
{"formula": "Ca4GaP", "space_group": "P4/mmm", "property": "Bader charges", "method": {"name": "r²SCAN, with Bader's analysis of the density", "program": "our DFT code", "known_error": "In our tests on over 100 crystals, our DFT code's and VASP's mean charges of an element differed by 0.01 e in the median, and by about 0.3 e at most, in perchlorates, where our DFT code's match a calculation with all the electrons."}, "notes": ["A Bader charge is not an oxidation state: in a salt it's usually smaller, and in an alloy it also counts how the atoms share the space.", "Our own script averages the atoms' charges, and gives any maximum of the density on a bond between two like atoms of a non-metal or metalloid to those atoms.", "Electrons between the atoms, as in an electride, count as an atom's unless the density has a maximum there."], "structure": {"cell": {"a": 5.042, "c": 7.028}, "sites": [["Ca", "4i", 0, 0.5, 0.2485], ["Ga", "1a", 0, 0, 0], ["P", "1d", 0.5, 0.5, 0.5]], "relaxed_in": "r²SCAN", "starting_structure": "a calculated one from the Alexandria database"}, "values": {"mean_charges_e": {"Ca": 1.31, "Ga": -2.95, "P": -2.31}, "mean_basin_volumes_Å3": {"Ca": 17.3, "Ga": 60.6, "P": 48.9}}, "ground_state": {"method": "r²SCAN", "program": "our DFT code", "energy_above_hull_meV_per_atom": 40, "magnetic_order": "none"}, "run_times": {"this_property": ["Our DFT code, r²SCAN single point with Bader charges (6 atoms, 490 k-points): 11 s on 4 vCPUs (Intel Xeon)."]}}